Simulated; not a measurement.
{"formula": "BaLaNiNbO6", "space_group": "P1", "property": "infrared spectrum", "method": {"name": "r²SCAN+U (U = 2.4 eV on Ni), from the harmonic vibrations at Γ and the Born charges, with those charges from Berry phases, and with the electronic permittivity in HSE06", "program": "dft", "known_error": "In our tests of r²SCAN on 200 measured infrared and Raman lines of 41 crystals, half of the frequencies were within 1.6% and nine in ten within 7%, soft ones worst, but no intensity was compared with a measurement; none of those tests was on a magnet."}, "notes": ["By symmetry, the optical modes are 27A, seen in both Raman and infrared spectra.", "Only a few kinds of bond are examined in naming a mode's motion, so it may also stretch others.", "The lines are at their harmonic, transverse frequencies. Stability away from Γ wasn't calculated. Intensities are areas, averaged over directions and for a mole of the formula as it's written. A relative one has the largest as 100. Only the main shares of the kinetic energy are given.", "The remaining notes are on the crystal's structure and ground state.", "In our tests on oxides of divalent Mn or Ni, the gap in r²SCAN with a U was mostly too narrow, by up to 1.8 eV.", "r²SCAN+U can choose the wrong magnetic order, or give one to a crystal that really has none."], "caution": "Some of these results are doubtful; see the notes after them.", "values": {"infrared_active_lines": 27, "strongest_line_cm-1": 322, "its_intensity_km_per_mol": 1599, "total_intensity_km_per_mol": 10971, "highest_polar_longitudinal_frequency_cm-1": 762, "lines": [{"frequency_cm-1": 76, "symmetry": "A", "relative_intensity": 15, "raman_active": true, "kinetic_energy": "O 77%, La 19%"}, {"frequency_cm-1": 83, "symmetry": "A", "relative_intensity": 3, "raman_active": true, "kinetic_energy": "O 89%"}, {"frequency_cm-1": 108, "symmetry": "A", "relative_intensity": 16, "raman_active": true, "kinetic_energy": "La 72%"}, {"frequency_cm-1": 123, "symmetry": "A", "relative_intensity": 9, "raman_active": true, "kinetic_energy": "La 54%, O 28%"}, {"frequency_cm-1": 139, "symmetry": "A", "relative_intensity": 7, "raman_active": true, "kinetic_energy": "La 55%, Ba 27%, O 16%"}, {"frequency_cm-1": 146, "symmetry": "A", "relative_intensity": 14, "raman_active": true, "kinetic_energy": "Ba 64%, O 15%"}, {"frequency_cm-1": 148, "symmetry": "A", "relative_intensity": 15, "raman_active": true, "kinetic_energy": "Ba 57%, O 17%"}, {"frequency_cm-1": 163, "symmetry": "A", "relative_intensity": 16, "raman_active": true, "kinetic_energy": "Ba 45%, Ni 20%, O 15%"}, {"frequency_cm-1": 239, "symmetry": "A", "relative_intensity": 16, "raman_active": true, "kinetic_energy": "O 63%, Ni 34%"}, {"frequency_cm-1": 244, "symmetry": "A", "relative_intensity": 44, "raman_active": true, "kinetic_energy": "Ni 67%, O 27%", "motion": "stretches Ni–O"}, {"frequency_cm-1": 247, "symmetry": "A", "relative_intensity": 36, "raman_active": true, "kinetic_energy": "O 63%, Ni 34%"}, {"frequency_cm-1": 251, "symmetry": "A", "relative_intensity": 37, "raman_active": true, "kinetic_energy": "Ni 64%, O 28%", "motion": "stretches Ni–O"}, {"frequency_cm-1": 266, "symmetry": "A", "relative_intensity": 3, "raman_active": true, "kinetic_energy": "O 79%"}, {"frequency_cm-1": 268, "symmetry": "A", "relative_intensity": 10, "raman_active": true, "kinetic_energy": "O 96%"}, {"frequency_cm-1": 310, "symmetry": "A", "relative_intensity": 66, "raman_active": true, "kinetic_energy": "O 53%, Nb 44%"}, {"frequency_cm-1": 318, "symmetry": "A", "relative_intensity": 71, "raman_active": true, "kinetic_energy": "Nb 49%, O 49%"}, {"frequency_cm-1": 322, "symmetry": "A", "relative_intensity": 100, "raman_active": true, "kinetic_energy": "O 50%, Nb 49%"}, {"frequency_cm-1": 331, "symmetry": "A", "relative_intensity": 12, "raman_active": true, "kinetic_energy": "O 86%"}, {"frequency_cm-1": 400, "symmetry": "A", "relative_intensity": 0, "raman_active": true, "kinetic_energy": "O 99%"}, {"frequency_cm-1": 412, "symmetry": "A", "relative_intensity": 1, "raman_active": true, "kinetic_energy": "O 100%"}, {"frequency_cm-1": 418, "symmetry": "A", "relative_intensity": 1, "raman_active": true, "kinetic_energy": "O 99%"}, {"frequency_cm-1": 513, "symmetry": "A", "relative_intensity": 20, "raman_active": true, "kinetic_energy": "O 99%", "motion": "stretches Nb–O and Ni–O"}, {"frequency_cm-1": 518, "symmetry": "A", "relative_intensity": 25, "raman_active": true, "kinetic_energy": "O 98%", "motion": "stretches Nb–O and Ni–O"}, {"frequency_cm-1": 535, "symmetry": "A", "relative_intensity": 44, "raman_active": true, "kinetic_energy": "O 96%", "motion": "stretches Nb–O and Ni–O"}, {"frequency_cm-1": 549, "symmetry": "A", "relative_intensity": 43, "raman_active": true, "kinetic_energy": "O 96%", "motion": "stretches Nb–O and Ni–O"}, {"frequency_cm-1": 555, "symmetry": "A", "relative_intensity": 58, "raman_active": true, "kinetic_energy": "O 95%", "motion": "stretches Nb–O and Ni–O"}, {"frequency_cm-1": 759, "symmetry": "A", "relative_intensity": 0, "raman_active": true, "kinetic_energy": "O 100%", "motion": "stretches Nb–O and Ni–O"}]}, "structure": {"cell": {"a": 5.667, "b": 5.668, "c": 5.694, "alpha": 119.7, "beta": 119.65, "gamma": 90.23}, "sites": [["Ba", "1a", 0, 0, 0], ["La", "1a", 0.4906, 0.5101, 0.9978], ["Ni", "1a", 0.7501, 0.2487, 0.4991], ["Nb", "1a", 0.2512, 0.7495, 0.4993], ["O", "1a", 0.0402, 0.5143, 0.0107], ["O", "1a", 0.066, 0.0486, 0.5304], ["O", "1a", 0.4665, 0.4753, 0.5333], ["O", "1a", 0.4795, 0.9612, 0.9874], ["O", "1a", 0.5354, 0.9542, 0.503], ["O", "1a", 0.9249, 0.5177, 0.4293]], "relaxed_in": "r²SCAN+U (U = 2.4 eV on Ni)", "starting_structure": "a calculated one from the Alexandria database"}, "ground_state": {"method": "r²SCAN+U", "program": "dft", "energy_above_hull_meV_per_atom": 30, "magnetic_order": "antiferromagnetic"}, "notes_on_the_results": {"notes": ["Those differ slightly, which adds to the error of any difference between the runs, and can by itself fail a check.", "The field's k-mesh was a little too coarse. So HSE06's response is corrected by half of the change that PBEsol+U shows from that mesh to a converged one, since HSE06's electronic permittivity changed by about that share in our tests. Uncorrected, the mean electronic permittivity is 4.63. In our tests HSE06's electronic permittivity was 5% below the measured one in MnO, and 7 to 25% below PBEsol+U's in four oxides.", "The Born charges, as means over directions and each element's atoms, are 2.76 for Ba, 4.37 for La, 2.47 for Ni, 6.49 for Nb and −2.68 for O. A line's dipole needn't follow from the mean Born charges, since their principal values run from −4.02 to −1.81 for O."]}, "run_times": {"this_property": ["r²SCAN+U finite-difference Γ-point phonons with their ground state (20 atoms, 32 k-points, spin-polarised): 76 min on 16 vCPUs (Intel Xeon).", "r²SCAN+U single point with Berry-phase polarisation, 61 runs (20 atoms, 48 k-points, spin-polarised): 13 to 51 s each on 16 vCPUs, summing to 23 min.", "HSE06 single point (20 atoms, 12 k-points, spin-polarised): 22 s on 16 vCPUs (AMD EPYC).", "HSE06 DFPT permittivity and Born charges with their ground state (20 atoms, 12 k-points, spin-polarised): 15 min on 16 vCPUs (AMD EPYC).", "PBEsol+U single point (20 atoms, 32 k-points, spin-polarised): 15 s on 4 vCPUs (AMD EPYC).", "PBEsol+U single point (20 atoms, 168 k-points, spin-polarised): 43 s on 16 vCPUs (Intel Xeon).", "PBEsol+U single point with band energies, 3 runs (20 atoms, 168 k-points, spin-polarised): from 24 s (bands at 30 k-points) to 53 s (bands at 156 k-points) on 16 vCPUs (AMD EPYC), summing to 1.8 min.", "PBEsol+U DFPT permittivity and Born charges with their ground state (20 atoms, 12 k-points, spin-polarised): 92 s on 16 vCPUs (Intel Xeon).", "PBEsol+U DFPT permittivity and Born charges with their ground state (20 atoms, 32 k-points, further k-points of its own for the field's response, spin-polarised): 58 s on 16 vCPUs (AMD EPYC).", "Together these used 32 vCPU-hours."]}}